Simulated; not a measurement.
{"formula": "CsAcTe4", "space_group": "P4/nbm", "property": "relaxed structure and formation energy", "method": {"name": "r²SCAN+rVV10", "program": "dft", "known_error": "On compounds with a large volume per atom in our tests, it missed measured formation enthalpies by 0.06 eV per atom and volumes by 1.7% on average."}, "notes": ["A learned potential took the relaxation's first steps, and DFT finished it. No distortion of lower symmetry was looked for, except any that an order of spins or orbitals brings, so the crystal may be unstable against one.", "The values with spin–orbit coupling rest on a further run, with no atom moved. All the others leave it out.", "The hull is built from a list of measured and predicted phases of these elements, in the same method. Most of those were relaxed by a learned potential and then loosely by DFT, which in a few left the potential's cell as it was.", "The formation energy is relative to bcc Cs, fcc Ac and trigonal Te.", "Our list of phases has no other structure of this formula, so none was compared.", "Actinium has no stable isotope, so this crystal is radioactive.", "Without spin–orbit coupling, a narrow gap in r²SCAN+rVV10 of a compound of Sb, Te, Hg or Tl can be too wide as well as too narrow."], "structure": {"origin_choice": 2, "cell": {"a": 7.141, "c": 9.626}, "sites": [["Cs", "2a", 0.25, 0.25, 0], ["Ac", "2b", 0.25, 0.25, 0.5], ["Te", "8m", 0.1118, 0.8882, 0.2903]], "relaxed_in": "r²SCAN+rVV10", "before_relaxation": {"source": "a calculated one from the Alexandria database", "space_group": "P4/nbm", "origin_choice": 2, "cell": {"a": 7.168, "c": 9.874}, "sites": [["Cs", "2a", 0.25, 0.25, 0], ["Ac", "2b", 0.25, 0.25, 0.5], ["Te", "8m", 0.1106, 0.8894, 0.294]]}}, "values": {"formation_energy_eV_per_atom": -1.223, "energy_above_hull_meV_per_atom": 13, "cohesive_energy_eV_per_atom": 3.66, "band_gap_eV": 0.8, "gap_is_direct": false, "least_direct_gap_eV": 1.45, "density_g_per_cm3": 5.89, "volume_Å3_per_atom": 40.91, "magnetic_order": "none", "formation_energy_with_spin_orbit_eV_per_atom": -1.215, "band_gap_with_spin_orbit_eV": 0.74, "least_direct_gap_with_spin_orbit_eV": 1.31, "dimensions_of_bonding": 3, "is_polar": false, "nearest_neighbours_Å": {"Te–Te": 2.79, "Ac–Te": 3.42, "Cs–Te": 3.93}, "neighbours": {"Cs": "8 Te at 3.93 Å", "Ac": "8 Te at 3.42 Å [AcTe₈ square antiprism]", "Te": "1 Te at 2.79 Å, 2 Ac at 3.42 Å and 2 Cs at 3.93 Å"}, "lowest_mixture_of_other_formulas": [{"formula": "AcTe2", "space_group": "P4bm", "share_of_atoms": 0.5, "formation_energy_eV_per_atom": -1.687, "structure_is_by_analogy": true}, {"formula": "Cs2Te5", "space_group": "Cmcm", "share_of_atoms": 0.292, "formation_energy_eV_per_atom": -0.686, "structure_is_from": "the Materials Project"}, {"formula": "Cs2Te3", "space_group": "Cmc2_1", "share_of_atoms": 0.208, "formation_energy_eV_per_atom": -0.924, "structure_is_from": "the Materials Project"}], "energy_above_that_mixture_meV_per_atom": 13}, "notes_on_the_results": {"notes": ["Through its 8 Te, Ac shares edges with 4 Ac. That count leaves out Cs.", "The relaxed crystal is itself among the listed phases, one built by analogy with a form of CsGdTe₄.", "No moments survive from a start with parallel spins.", "The band gap is indirect, from Γ to a point near k = (0.28, 0.28, 0). The least direct gap lies at a point near k = (0.25, 0.25, 0). Here k is in the reciprocal axes of the conventional cell."]}, "run_times": {"relaxation_and_ground_state": ["The learned potential PET-MAD, first guess at the structure, which DFT may not use (12 atoms): 10 s on 4 vCPUs (AMD EPYC).", "r²SCAN+rVV10 single point, 3 runs (12 atoms): from 45 s (36 k-points) to 98 s (36 k-points, spin-polarised) on 4 vCPUs (Intel Xeon), summing to 3.5 min.", "r²SCAN+rVV10 relaxation, 2 runs (12 atoms): 41 s (96 k-points, 2 steps) and 1.7 min (36 k-points, 9 steps) on 16 vCPUs (Intel Xeon).", "r²SCAN+rVV10 single point with band energies (12 atoms, 54 k-points, bands at 39 k-points): 23 s on 16 vCPUs (Intel Xeon).", "r²SCAN+rVV10 single point with band energies (12 atoms, 54 k-points, bands at 11 k-points): 62 s on 4 vCPUs (Intel Xeon).", "r²SCAN+rVV10+SOC single point with band energies (12 atoms, 36 k-points, bands at 13 k-points): 62 s on 16 vCPUs (AMD EPYC).", "Together these used 80 vCPU-minutes."]}}